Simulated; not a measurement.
{"formula": "SmZn2Al2", "space_group": "I4/mmm", "property": "surface energy and work function", "of": {"face": "(1 1 2)", "termination": "Zn, with SmAl2 at 0.57 Å beneath it as cut"}, "method": {"name": "r²SCAN on a slab", "program": "our DFT code", "known_error": "In our r²SCAN tests, work functions were 0.2 eV too low on average and up to 0.7 (37 faces of 16 crystals), and five elements' mean surface energies within 21% of measurement; compounds' are untested."}, "notes": ["The surface stress is rough: in our test on one face of a metal, it went from 0.8 to 1.9 N/m with the mesh and the thickness.", "The cut breaks 11.1 Sm–Al (3.41 Å), 11.1 Sm–Zn (3.16 Å), 11.1 Zn–Al (2.56 Å) and 5.5 Al–Al (2.92 Å) bonds per nm², for the two new faces together.", "The slab is bare and stoichiometric. A learned potential (PET-OMat) chose its cut and starting positions, from which r²SCAN relaxed it. A reconstruction may have been missed, and no other thickness was tried.", "The remaining notes are on the crystal's structure and ground state.", "Sm is calculated as trivalent, with its 4f electrons held in the core, so their moment and levels are left out. Its PAW file is pslibrary's, regenerated with an added f projector that was set by agreement with VASP."], "values": {"surface_energy_J_per_m2": 1.28, "work_function_eV": 3.95, "tensile_surface_stress_averaged_over_directions_N_per_m": 1.0, "outer_atoms_move_out_from_slab_middle_A": {"Zn": -0.09}}, "structure": {"cell": {"a": 4.134, "c": 10.87}, "sites": [["Sm", "2a", 0, 0, 0], ["Zn", "4e", 0, 0, 0.3897], ["Al", "4d", 0, 0.5, 0.25]], "relaxed_in": "r²SCAN", "starting_structure": "a calculated one from the Materials Project", "slab": {"atoms": 30, "thickness_A": 15.4, "surface_cell": {"a": 5.85, "b": 6.17, "gamma": 90.0}}}, "ground_state": {"method": "r²SCAN", "program": "our DFT code", "energy_above_hull_meV_per_atom": 0, "magnetic_order_without_4f_moments": "none"}, "run_times": {"this_property": ["The learned potential PET-OMat, first guess at the structure, which DFT may not use (5 atoms): 10 s on 4 vCPUs (AMD EPYC).", "The learned potential PET-OMat, screening and relaxations of candidate slabs, 3 runs (at most 112 atoms): from 35 s (1 face) to 2.2 min (12 faces) on 16 vCPUs (AMD EPYC), summing to 3.5 min.", "Our DFT code, r²SCAN relaxation in a fixed cell, 5 runs (cell with vacuum): from 15 s (15 atoms, 81 k-points, 4 steps) to 54 s (40 atoms, 36 k-points, 5 steps) on 16 vCPUs (AMD EPYC), summing to 2.7 min.", "Our DFT code, r²SCAN single point, 6 runs: from 19 s (10 atoms, 1,190 k-points) to 51 s (40 atoms, 70 k-points, cell with vacuum) on 16 vCPUs (AMD EPYC), summing to 3.6 min.", "Our DFT code, r²SCAN single point, 4 runs: from 45 s (5 atoms, 2,352 k-points) to 73 s (5 atoms, 2,340 k-points) on 4 vCPUs (AMD EPYC), summing to 4.0 min.", "Together these used 2.9 vCPU-hours.", "These runs were for 5 cuts of its faces together."]}}